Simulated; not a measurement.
{"formula": "Ti2NbMo2", "space_group": "R-3m", "property": "plasma frequency and Fermi velocity", "method": {"name": "r²SCAN", "program": "The DFT code and BoltzTraP2 26.3.1", "known_error": "In our tests on 28 metals, its plasma frequencies missed the measured ones by 13% in the median and were mostly too high, most of all in the magnets Fe and FeSn, at 1.7 and 2.6 times the measured."}, "notes": ["BoltzTraP2 interpolated the bands from 2000 irreducible k-points. The sums over the Fermi surface are at 300 K, without spin–orbit coupling. The plasma frequency is Drude's, unscreened. All electrons are taken to have one mean free path λ, which isn't calculated. Correlations that make electrons heavier are left out.", "These are the figures of the magnetic order that is given, and can change much with that order."], "caution": "The crystal's structure or ground state is in some doubt; see the notes after the results.", "structure": {"cell": {"a": 4.509, "c": 13.996}, "sites": [["Ti", "6c", 0, 0, 0.2096], ["Nb", "3a", 0, 0, 0], ["Mo", "6c", 0, 0, 0.407]], "relaxed_in": "r²SCAN", "starting_structure": "a calculated one from the Open Quantum Materials Database"}, "values": {"plasma_frequency_eV": 3.98, "rms_fermi_velocity_1e5_m_per_s": 3.11, "resistivity_times_mean_free_path_1e-16_ohm_m2": 10.5, "lowest_plasma_frequency_eV": 3.87, "highest_plasma_frequency_eV": 4.18, "resistivity_times_mean_free_path_along_best_axis_1e-16_ohm_m2": 10.1, "resistivity_times_mean_free_path_along_worst_axis_1e-16_ohm_m2": 10.8, "spin_polarisation_of_current_percent": 1}, "ground_state": {"method": "r²SCAN", "program": "dft", "energy_above_hull_meV_per_atom": 0, "magnetic_order": "ferromagnetic", "kind_of_order_is_decided_in_this_method": false}, "notes_on_the_results": {"notes": ["The plasma frequency is 3.87 eV in the ab plane and 4.18 along c, with a root mean square of 3.98.", "The resistivity times λ is 10.8 × 10⁻¹⁶ Ω m² in the ab plane and 10.1 along c, with a harmonic mean of 10.5.", "The mean plasma frequency is 2.83 eV for the majority spin and 2.80 eV for the minority spin, which add in squares. In these sums the two spins have 0.50 and 0.53 states per eV and atom, with root-mean-square velocities of 3.18 and 3.03 × 10⁵ m/s. With one relaxation time, the current's spin polarisation is 1%, in favour of the majority spin.", "The remaining notes are on the crystal's structure and ground state.", "The magnetic order is undecided, since the lowest states are too close to rank with confidence. DFT often gives a metal weak moments that the real one lacks, so this one's may not be real."]}, "run_times": {"this_property": ["r²SCAN single point with band energies (5 atoms, 11×11×11 k-mesh, bands at 94 k-points, spin-polarised): 26 s on 4 vCPUs (AMD EPYC).", "r²SCAN single point with band energies, 7 runs (5 atoms, 11×11×11 k-mesh, spin-polarised): from 10 s (bands at 280 k-points) to 25 s (bands at 1,000 k-points) on 16 vCPUs (AMD EPYC), summing to 1.9 min.", "BoltzTraP2, band interpolation and Boltzmann transport, 4 runs (5 atoms, 10 bands): from 6 s (94 irreducible k-points) to 28 s (2,000 irreducible k-points) on 4 vCPUs (Intel Xeon), summing to 49 s.", "Together these used 35 vCPU-minutes."]}}